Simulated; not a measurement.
{"formula": "La2O2Te", "space_group": "I4/mmm", "property": "surface energy and band edges", "of": {"face": "(1 0 1)", "termination": "half a plane of Te, with O at 0.99 Å beneath it as cut"}, "method": {"name": "r²SCAN on a slab, with HSE06 for the band edges that are marked so", "program": "dft", "known_error": "In our tests on ten faces, ionisation energies were on average 0.4 eV off in HSE06 and 0.8 in r²SCAN, and up to 1.1 and 1.7 too low (MgO), and seven faces' affinities 0.3 and 0.4 eV off on average, and up to 0.9 and 1.2; the surface energy is untested."}, "notes": ["The band edges are the crystal's own, and leave out the face's states in the gap.", "The cut leaves half of one plane on each side, and a face that ends in a whole plane can have very different values.", "The cut breaks 14.0 La–Te (3.59 Å) and 7.0 La–O (2.39 Å) bonds per nm², for the two new faces together.", "The slab is bare and stoichiometric. A learned potential (PET-OMat) chose its cut and starting positions, from which r²SCAN relaxed it, with its middle held. A reconstruction may have been missed.", "The remaining notes are on the crystal's structure and ground state.", "The gap in r²SCAN is typically 20 to 30% too narrow, by our tests.", "With spin–orbit coupling a gap in r²SCAN is usually too narrow, so it needn't be nearer the real one than the gap without."], "values": {"surface_energy_J_per_m2": 0.86, "ionisation_energy_eV": 5.14, "electron_affinity_eV": 2.68, "ionisation_energy_hse06_eV": 5.36, "electron_affinity_hse06_eV": 2.59, "gap_at_face_eV": 2.12, "filled_surface_states_above_valence_top_eV": 0.34, "tensile_surface_stress_averaged_over_directions_N_per_m": 0.3, "outer_atoms_move_out_from_slab_middle_A": {"Te": -0.27}}, "structure": {"cell": {"a": 4.131, "c": 13.159}, "sites": [["La", "4e", 0, 0, 0.3409], ["O", "4d", 0, 0.5, 0.25], ["Te", "2a", 0, 0, 0]], "relaxed_in": "r²SCAN", "starting_structure": "a measured one from the Crystallography Open Database", "slab": {"atoms": 60, "thickness_A": 23.6, "surface_cell": {"a": 7.2, "b": 8.26, "gamma": 73.3}}}, "ground_state": {"method": "r²SCAN", "program": "dft", "energy_above_hull_meV_per_atom": 0, "magnetic_order": "none"}, "notes_on_the_results": {"notes": ["The values leave out spin–orbit coupling, which takes the crystal's gap from 2.46 to 2.27 eV, and can move both band edges.", "Another cut of this face gives 0.88 J/m²."]}, "run_times": {"this_property": ["The learned potential PET-OMat, first guess at the structure, which DFT may not use (5 atoms): 6 s on 4 vCPUs (AMD EPYC).", "The learned potential PET-OMat, screening and relaxations of candidate slabs, 3 runs (at most 128 atoms): from 36 s (1 face) to 1.7 min (12 faces) on 16 vCPUs (AMD EPYC), summing to 3.1 min.", "r²SCAN relaxation in a fixed cell (20 atoms, 9 k-points, cell with vacuum, 4 steps): 23 s on 4 vCPUs (AMD EPYC).", "r²SCAN relaxation in a fixed cell, 7 runs (cell with vacuum): from 12 s (30 atoms, 9 k-points, 5 steps) to 43 s (60 atoms, 6 k-points, 6 steps) on 16 vCPUs, summing to 2.7 min.", "r²SCAN single point, 11 runs: from 7 s (5 atoms, 120 k-points) to 54 s (30 atoms, 16 k-points, cell with vacuum) on 4 vCPUs (AMD EPYC), summing to 3.9 min.", "r²SCAN single point, 5 runs (cell with vacuum): from 14 s (40 atoms, 4 k-points) to 22 s (60 atoms, 9 k-points) on 16 vCPUs (AMD EPYC), summing to 92 s.", "r²SCAN single point with band energies, 4 runs (cell with vacuum): from 38 s (30 atoms, 16 k-points, bands at 28 k-points) to 69 s (60 atoms, 9 k-points, bands at 20 k-points) on 16 vCPUs (AMD EPYC), summing to 3.2 min.", "r²SCAN single point with band energies, 2 runs (5 atoms, bands at 1 k-point): 5 s (75 k-points) and 6 s (147 k-points) on 4 vCPUs (AMD EPYC).", "HSE06 single point with band energies (5 atoms, 147 k-points, bands at 4 k-points): 12 s on 16 vCPUs (AMD EPYC).", "HSE06 single point, 4 runs (cell with vacuum): from 3.4 min (20 atoms, 9 k-points) to 50 min (40 atoms, 4 k-points) on 16 vCPUs (AMD EPYC), summing to 66 min.", "Together these used 21 vCPU-hours.", "These runs were for 4 cuts of its faces together."]}}